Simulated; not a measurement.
{"formula": "Rb2K3BaBr6", "space_group": "C2/m", "property": "relaxed structure and formation energy", "method": {"name": "r²SCAN+rVV10", "program": "dft"}, "notes": ["A learned potential took the relaxation's first steps, and DFT finished it. No distortion of lower symmetry was looked for, except any that an order of spins or orbitals brings, so the crystal may be unstable against one.", "The hull is built from a list of measured and predicted phases of these elements, in the same method. Most of those were relaxed by a learned potential and then loosely by DFT, which in a few left the potential's cell as it was.", "The states at the Fermi level are averaged over about 0.1 eV.", "A label such as K1 counts that element's sites, in the structure's order.", "The formation energy is relative to bcc Rb, bcc K, bcc Ba and solid Br₂.", "Our list of phases has no other structure of this formula, so none was compared."], "structure": {"cell": {"a": 20.646, "b": 4.523, "c": 9.844, "beta": 103.94}, "sites": [["Rb", "4i", 0.3333, 0, 0.1639], ["K", "2a", 0, 0, 0], ["K", "4i", 0.3318, 0, 0.6679], ["Ba", "2c", 0, 0, 0.5], ["Br", "4i", 0.1643, 0, 0.5727], ["Br", "4i", 0.1639, 0, 0.0923], ["Br", "4i", 0.4963, 0, 0.7553]], "relaxed_in": "r²SCAN+rVV10", "before_relaxation": {"source": "a calculated one from the Alexandria database", "space_group": "C2/m", "cell": {"a": 21.281, "b": 4.709, "c": 10.042, "beta": 103.53}, "sites": [["Rb", "4i", 0.3321, 0, 0.162], ["K", "2a", 0, 0, 0], ["K", "4i", 0.3322, 0, 0.6697], ["Ba", "2c", 0, 0, 0.5], ["Br", "4i", 0.1607, 0, 0.571], ["Br", "4i", 0.1638, 0, 0.0921], ["Br", "4i", 0.4976, 0, 0.7492]]}}, "values": {"formation_energy_eV_per_atom": -1.913, "energy_above_hull_meV_per_atom": 59, "cohesive_energy_eV_per_atom": 3.21, "band_gap_eV": 0.0, "states_at_fermi_level_per_eV_per_atom": 0.27, "unenhanced_sommerfeld_coefficient_mJ_per_K2_per_mol_of_atoms": 0.65, "density_g_per_cm3": 3.37, "volume_Å3_per_atom": 37.17, "magnetic_order": "none", "dimensions_of_bonding": 3, "is_polar": false, "nearest_neighbours_Å": {"K–Br": 3.26, "Ba–Br": 3.29, "Rb–Br": 3.4}, "neighbours": {"Rb": "6 Br (3 at 3.40, 1 at 3.41 and 2 at 3.43 Å) [RbBr₆ octahedron, angles 82 to 97°]", "K1 and K2": "6 Br at 3.26 to 3.36 Å [KBr₆ octahedron, angles 87 to 93°]", "Ba": "6 Br (2 at 3.29 and 4 at 3.40 Å) [BaBr₆ octahedron, angles 84 to 96°]", "Br1": "3 K (2 at 3.29 and 1 at 3.36 Å), 1 Ba at 3.29 Å and 2 Rb at 3.43 Å", "Br2": "3 K (2 at 3.26 and 1 at 3.29 Å) and 3 Rb at 3.40 Å", "Br3": "3 K (2 at 3.29 and 1 at 3.30 Å), 2 Ba at 3.40 Å and 1 Rb at 3.41 Å"}, "lowest_mixture_of_other_formulas": [{"formula": "KBr", "space_group": "Fm-3m", "share_of_atoms": 0.5, "formation_energy_eV_per_atom": -1.979, "structure_is_from": "the Materials Project"}, {"formula": "Rb2BaBr4", "space_group": "I-42d", "share_of_atoms": 0.292, "formation_energy_eV_per_atom": -2.233, "structure_is_from": "the Materials Project"}, {"formula": "RbBr", "space_group": "Pm-3m", "share_of_atoms": 0.167, "formation_energy_eV_per_atom": -1.985, "structure_is_from": "the Materials Project"}, {"formula": "Ba", "share_of_atoms": 0.042}], "energy_above_that_mixture_meV_per_atom": 59}, "notes_on_the_results": {"notes": ["Through its 6 Br, Ba shares edges with 2 Ba. That count leaves out Rb and K.", "The RbBr in the mixture lies 3 meV per atom below its usual form, which is in space group Fm-3m (COD 9009737).", "No moments survive from a start with parallel spins.", "Its Fermi level lies about 0.7 eV above a gap of about 4.7 eV, with 1 electron between them for every 12 atoms."], "on_the_method": {"known_error": "On compounds with a large volume per atom in our tests, it missed measured formation enthalpies by 0.06 eV per atom and volumes by 1.7% on average. Its competing phases and elements may have used any of our builds. Put on one zero, their energies agreed within 0.13 meV per atom in nine of ten, but about one magnetic run in fifty ended in another state."}}, "run_times": {"relaxation_and_ground_state": ["The learned potential PET-MAD, first guess at the structure, which DFT may not use (12 atoms): 15 s on 4 vCPUs (Intel Xeon).", "r²SCAN+rVV10 single point, 2 runs (12 atoms): 15 s (60 k-points, light settings) and 24 s (25 k-points, spin-polarised) on 4 vCPUs (Intel Xeon).", "r²SCAN+rVV10 single point (12 atoms, 60 k-points, spin-polarised, light settings): 12 s on 16 vCPUs (Intel Xeon).", "r²SCAN+rVV10 relaxation, 2 runs (12 atoms): 15 s (96 k-points, 7 steps) and 29 s (225 k-points, 5 steps) on 16 vCPUs (Intel Xeon).", "r²SCAN+rVV10 single point with band energies (12 atoms, 108 k-points, bands at 178 k-points): 38 s on 16 vCPUs (Intel Xeon).", "Together these used 29 vCPU-minutes."]}}